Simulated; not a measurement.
{"formula": "Ce3Ag4Ge4", "space_group": "Immm", "property": "altermagnetism and spin splitting", "method": {"name": "r²SCAN", "program": "dft", "known_error": "Its classing of a given order agreed with a second analysis for all 137 antiferromagnets in our tests, so it is as sure as the calculated order and structure."}, "notes": ["These values belong to the calculated collinear order, which may well not be the real one, and another order would have others.", "The remaining notes are on the crystal's structure and ground state.", "r²SCAN leaves the 4f electron of trivalent Ce at the Fermi level, which can make an insulator a metal. A partly filled 4f shell has several states in r²SCAN, and a calculation can end in one that is up to 0.1 eV per atom above the lowest.", "r²SCAN can give a metal moments that are too large, or that the real one lacks, and can choose the wrong order."], "caution": "The crystal's structure or ground state is in some doubt; see the notes after the results.", "structure": {"cell": {"a": 4.482, "b": 7.152, "c": 14.836}, "sites": [["Ce", "2a", 0, 0, 0], ["Ce", "4j", 0.5, 0, 0.3698], ["Ag", "8l", 0, 0.3065, 0.3332], ["Ge", "4h", 0, 0.1785, 0.5], ["Ge", "4i", 0, 0, 0.2166]], "relaxed_in": "r²SCAN", "starting_structure": "a calculated one from the Materials Project"}, "values": {"is_altermagnet": false, "largest_spin_moment_within_a_sphere_μB": 1.04}, "ground_state": {"method": "r²SCAN", "program": "dft", "energy_above_hull_meV_per_atom": 0, "magnetic_order": "antiferromagnetic", "kind_of_order_is_decided_in_this_method": false}, "notes_on_the_results": {"notes": ["In the calculated order, spins are opposed in all of the Ce2–Ce2 pairs at 3.86 Å and in half of the Ce1–Ce2 pairs at 4.06 Å. An element's sites are numbered as they come in the structure. The real crystal's pattern can be another.", "It isn't an altermagnet, since a translation takes one spin's atoms to the other's, which makes the two spins' bands the same at every k-point. None of the orders that were searched is one.", "The remaining notes are on the crystal's structure and ground state.", "One compound that might be among its lowest competing phases, Ce₁₁Ag₁₂Ge₁₆ (structure by analogy, space group Immm, with 39 atoms in its primitive cell), went uncalculated, so the energy above the hull may be too low.", "The magnetic order is undecided, since the lowest states are too close to rank with confidence."]}}